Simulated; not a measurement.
{"formula": "CeEr3S6", "space_group": "P2_1/m", "property": "band gap", "method": {"name": "HSE06, without phonons or spin–orbit coupling", "program": "our DFT code", "known_error": "We have no test on such magnets, and in our tests on 44 magnetic insulators of 3d metals HSE06 missed the measured gap by 0.7 eV on average."}, "notes": ["Real 4f levels can lie within the gap, and absorb light below it.", "The remaining notes are on the crystal's structure and ground state.", "Er is calculated as trivalent, with its 4f electrons held in the core, so their moment and levels are left out. Its PAW file is pslibrary's, regenerated with an added f projector that was set by agreement with VASP.", "r²SCAN leaves the 4f electron of trivalent Ce at the Fermi level, which can make an insulator a metal. A partly filled 4f shell has several states in r²SCAN, and a calculation can end in one that is up to 0.1 eV per atom above the lowest.", "r²SCAN can choose the wrong magnetic order, or give one to a crystal that really has none."], "caution": "The crystal's structure or ground state is in some doubt; see the notes after the results.", "structure": {"cell": {"a": 11.007, "b": 3.965, "c": 11.265, "beta": 108.86}, "sites": [["Ce", "2e", 0.0498, 0.25, 0.1949], ["Er", "2e", 0.1611, 0.25, 0.5872], ["Er", "2e", 0.4429, 0.25, 0.3333], ["Er", "2e", 0.679, 0.25, 0.0012], ["S", "2e", 0.12, 0.25, 0.9633], ["S", "2e", 0.3935, 0.25, 0.5576], ["S", "2e", 0.478, 0.25, 0.1116], ["S", "2e", 0.7318, 0.25, 0.7709], ["S", "2e", 0.8025, 0.25, 0.2511], ["S", "2e", 0.918, 0.25, 0.5922]], "relaxed_in": "r²SCAN", "starting_structure": "a calculated one from the Materials Project"}, "values": {"band_gap_eV": 1.76, "gap_type": "direct", "valence_top_at": "Γ", "conduction_bottom_at": "Γ", "least_direct_gap_eV": 1.76}, "ground_state": {"method": "r²SCAN", "program": "our DFT code", "energy_above_hull_meV_per_atom": 0, "band_gap_eV": 0.45, "magnetic_order_without_the_4f_moments_of_Er": "ferromagnetic", "kind_of_order_is_decided_in_this_method": false}, "notes_on_the_results": {"notes": ["Both edges belong to the majority spin.", "The remaining notes are on the crystal's structure and ground state.", "One compound that might be among its lowest competing phases, CeErS₃ (from the Materials Project, space group Pnma, with 60 atoms in its primitive cell), went uncalculated, so the energy above the hull may be too low.", "The magnetic order is undecided, since the lowest states are too close to rank with confidence.", "The gap depends on the order: in r²SCAN and on the same k-points, another state, with opposed spins and no net moment, has a gap that is 0.06 eV wider."]}, "run_times": {"this_property": ["Our DFT code, HSE06 single point with band energies (20 atoms, 20 k-points, bands at 5 k-points, spin-polarised): 28 min on 32 vCPUs (AMD EPYC)."]}}